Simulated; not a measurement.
{"series": "Crystals of M(C9H11O)(C5H5) (C9H11O is CCCC([O-])=C1C=CC=C1; C5H5 is c1cc[cH-]c1)", "what_changes": "the metal M, or the crystal's form", "about": "These values are gathered from the members' own records, and the series may have further members that aren't given here. A pair of members is compared in the methods that have both. The methods disagree on it if two put it in opposite orders, each by more than any stated margin, and it's otherwise too close to tell if one is within that margin. Signs are counted likewise. A percentage is null where the mean size is within the margin. Agreement between methods doesn't show that they're right.", "quantities": [{"quantity": "the static energy of sublimation, in kJ/mol", "methods_and_checks": ["Plane-wave PAW DFT in VASP 6.6.1, at 520 eV, without spin–orbit coupling. rev-vdW-DF2 relaxed the crystal, with its cell and in its starting symmetry unless a mode at Γ proved clearly unstable, and the free molecule. r²SCAN-D4, r²SCAN+rVV10 and, in all but the dearest crystals, PBE0-D4 are single points on those structures. The compound is taken to stay this crystal and to evaporate whole: melting, other crystal forms, the loss of a ligand and decomposition weren't calculated, so a value doesn't show that it can be sublimed. In a check against measurements, rev-vdW-DF2 met our marks for enthalpies and temperatures, but missed our mark for changes between like compounds. They're mostly halides, carbonyls, cyclopentadienyls and β-diketonates, with no amide or alkoxide. Some vibrations, single points and gases' shapes were redone after its first scores. On 69 measured crystals the enthalpy's mean error was 13% in rev-vdW-DF2, 13% in r²SCAN-D4, 19% in r²SCAN+rVV10 and 11% in PBE0-D4, with biases of +8%, +3%, +17% and +3%. Part of that is the measurements', as two of one compound differ by 13% on average, in the 39 that have several. In rev-vdW-DF2 the change between 92 like pairs was off by 14 kJ/mol (81% of its mean size), with the right sign in 40 of the 53 changes of 10 kJ/mol or more. On 29, the kelvins at which a measured pressure is reached were off by 8%, 12%, 8% and 12%, in that order of methods, and the pressures by a mean 1.0, 1.6, 1.0 and 1.7 powers of ten. For the 16 metal-organics, hypothetical packings included, log10 of the calculated pressure over the measured one averaged +1.2, +1.9, +0.1 and +2.4, and 9 M(acac)3's entropies of sublimation were 12 to 20% too high, which r²SCAN+rVV10's high enthalpies offset. Hypothetical packings were off by 24% in 25 enthalpies and 15% in 6 temperatures, in rev-vdW-DF2. The worst temperature, ZrBr4's, was off by -44%."], "members": [{"member": "Fe(C9H11O)(C5H5) in P2_12_12_1, COD 8104920", "rev-vdW-DF2": 114.5, "r²SCAN-D4": 104.2, "r²SCAN+rVV10": 120.3, "PBE0-D4": 100.2}, {"member": "Ru(C9H11O)(C5H5) in P2_12_12_1, hypothetical, packed as its analogue in COD 8104920", "rev-vdW-DF2": 116.3, "r²SCAN-D4": 105.7, "r²SCAN+rVV10": 122.5, "PBE0-D4": 102.1}], "agreement": {"margin": 2.0, "all methods": {"on_each_member's_sign": {"agree": 2, "disagree": 0}, "on_each_pair's_order": {"agree": 0, "disagree": 0, "too_close_to_tell": 1}}, "r²SCAN-D4 against rev-vdW-DF2": {"on_each_member's_sign": {"agree": 2, "disagree": 0}, "on_each_pair's_order": {"agree": 0, "disagree": 0, "too_close_to_tell": 1}, "mean_difference": -10.4, "mean_absolute_difference_as_percent_of_the_mean_size": 9.1, "mean_absolute_difference_in_changes_between_members_as_percent_of_their_mean_size": null}, "r²SCAN+rVV10 against rev-vdW-DF2": {"on_each_member's_sign": {"agree": 2, "disagree": 0}, "on_each_pair's_order": {"agree": 0, "disagree": 0, "too_close_to_tell": 1}, "mean_difference": 6.0, "mean_absolute_difference_as_percent_of_the_mean_size": 5.2, "mean_absolute_difference_in_changes_between_members_as_percent_of_their_mean_size": null}, "PBE0-D4 against rev-vdW-DF2": {"on_each_member's_sign": {"agree": 2, "disagree": 0}, "on_each_pair's_order": {"agree": 0, "disagree": 0, "too_close_to_tell": 1}, "mean_difference": -14.2, "mean_absolute_difference_as_percent_of_the_mean_size": 12.3, "mean_absolute_difference_in_changes_between_members_as_percent_of_their_mean_size": null}}}]}